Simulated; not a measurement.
{"formula": "Y2Co5Si4", "space_group": "Fmmm", "property": "magnetic moments under pressure", "method": {"name": "r²SCAN, from cells of slightly less and more volume with the shape and atoms relaxed, at 0 K", "program": "dft", "known_error": "In our tests of r²SCAN on three strongly magnetic metals, the net moment's fall with pressure was within 12% of the measured one in two of them, but three times too small in YFe₂, and in 29 crystals whose d ln m/d ln V was 1 or more, another meta-GGA found no magnetic order in half, and typically differed by a factor of two in the rest."}, "notes": ["The remaining notes are on the crystal's structure and ground state.", "r²SCAN puts the magnetic metals Cr, Fe and Co too low in energy beside many of their compounds, so one that has been made can seem unstable, most of all where that element is among its competing phases."], "caution": "Some of these results are doubtful; see the notes after them.", "values": {"log_moment_slope_with_log_volume": null, "hydrostatic_bulk_modulus_GPa": null}, "structure": {"cell": {"a": 5.333, "b": 9.181, "c": 12.857}, "sites": [["Y", "8i", 0, 0, 0.3672], ["Co", "4a", 0, 0, 0], ["Co", "8e", 0.25, 0.25, 0], ["Co", "8f", 0.25, 0.25, 0.25], ["Si", "16m", 0, 0.1505, 0.1331]], "relaxed_in": "r²SCAN", "starting_structure": "a calculated one from the Alexandria database"}, "ground_state": {"method": "r²SCAN", "program": "dft", "energy_above_hull_meV_per_atom": 106, "magnetic_order": "antiferromagnetic"}, "notes_on_the_results": {"notes": ["The moments end in another state, even with no strain, so the numbers that follow may be far off, and don't count as results. With 2% less and more volume (steps of 0.02 in ln V), and the shape and atoms relaxed, in the same magnetic order, the pressure changes by +3.05 and −2.69 GPa, which is a bulk modulus of 144 GPa. Each 1% of volume changes a by 0.33%, b by 0.47% and c by 0.19%. The integral of the spin density's size, which is 0.25 μB per atom, changes by −14.14% when squeezed and by +16.44% when stretched, so d ln m/d ln V is 7.64.", "Its elastic constants didn't settle whether the structure is mechanically stable, and these results are for it with its symmetry kept.", "The remaining notes are on the crystal's structure and ground state.", "DFT often gives a metal weak moments that the real one lacks, so this one's may not be real.", "Against the structure on which the magnetic orders were first compared, the lowest one's relaxation strains the crystal by up to 1.4% and shifts atoms by up to 0.05 Å."]}, "run_times": {"this_property": ["r²SCAN relaxation in a fixed cell, 8 runs (11 atoms, 576 k-points, spin-polarised): from 36 s (3 steps) to 4.0 min (4 steps) on 16 vCPUs, summing to 18 min."]}}